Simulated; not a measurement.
{"formula": "Hg2SnS2Br2", "space_group": "P2_1/c", "property": "surface energy and band edges", "of": {"face": "(1 0 -2)", "termination": "S, with Hg at 0.08 Å, S at 0.18 Å and Sn at 0.28 Å beneath it as cut"}, "method": {"name": "r²SCAN+rVV10 on a slab, with HSE06 for the band edges that are marked so", "program": "dft", "known_error": "In our tests on ten faces, ionisation energies were on average 0.4 eV off in HSE06 and 0.8 in r²SCAN, and up to 1.1 and 1.7 too low (MgO), and seven faces' affinities 0.3 and 0.4 eV off on average, and up to 0.9 and 1.2; the surface energy is untested."}, "notes": ["The slab is bare and stoichiometric. A learned potential (PET-OMat) chose its cut and starting positions, from which r²SCAN+rVV10 relaxed it, with its middle held. A reconstruction may have been missed.", "The values leave out spin–orbit coupling.", "The remaining notes are on the crystal's structure and ground state.", "The gap in r²SCAN+rVV10 is typically 20 to 30% too narrow, by our tests."], "caution": "The crystal's structure or ground state is in some doubt; see the notes after the results.", "structure": {"cell": {"a": 9.296, "b": 8.065, "c": 12.506, "beta": 123.79}, "sites": [["Hg", "4e", 0.0845, 0.1806, 0.1249], ["Hg", "4e", 0.2643, 0.0567, 0.8898], ["Sn", "4e", 0.3555, 0.5859, 0.0791], ["S", "4e", 0.2027, 0.5844, 0.5254], ["S", "4e", 0.3543, 0.1889, 0.7678], ["Br", "4e", 0.0535, 0.1084, 0.3795], ["Br", "4e", 0.3956, 0.6744, 0.8786]], "relaxed_in": "r²SCAN+rVV10", "starting_structure": "a calculated one from the Materials Project", "slab": {"atoms": 84, "thickness_A": 18.6, "surface_cell": {"a": 8.06, "b": 15.6, "gamma": 90.0}}}, "values": {"surface_energy_J_per_m2": 0.21, "ionisation_energy_eV": 5.55, "electron_affinity_eV": 3.46, "ionisation_energy_hse06_eV": 5.82, "electron_affinity_hse06_eV": 3.13, "gap_at_face_eV": 2.09, "tensile_surface_stress_averaged_over_directions_N_per_m": 0.1, "outer_atoms_move_out_from_slab_middle_A": {"S": 0.05}}, "ground_state": {"method": "r²SCAN+rVV10", "program": "dft", "energy_above_hull_meV_per_atom": 8, "magnetic_order": "none"}, "notes_on_the_results": {"notes": ["The cut breaks 3.2 Hg–Br (3.38 Å) and 3.2 Sn–S (3.24 Å) bonds per nm², besides 3.2 Hg–S (2.97 Å) contacts, for the two new faces together.", "The remaining notes are on the crystal's structure and ground state.", "Learned potentials relaxed some other structures of this formula and put them higher, and DFT didn't calculate them, so one may still be lower."]}, "run_times": {"this_property": ["The learned potential PET-OMat, first guess at the structure, which DFT may not use (28 atoms): 11 s on 4 vCPUs (AMD EPYC).", "The learned potential PET-OMat, screening and relaxations of candidate slabs, 3 runs (at most 128 atoms): from 2.5 min (1 face) to 7.6 min (13 faces) on 16 vCPUs, summing to 13 min.", "r²SCAN+rVV10 relaxation in a fixed cell, 2 runs (56 atoms, 4 k-points, cell with vacuum): 5 s (6 steps) and 6 s (8 steps) on one H100 GPU.", "r²SCAN+rVV10 single point, 2 runs (56 atoms, cell with vacuum): 25 s (6 k-points) and 51 s (9 k-points) on 16 vCPUs (AMD EPYC).", "r²SCAN+rVV10 single point, 3 runs (28 atoms): from 20 s (24 k-points) to 34 s (3×3×3 k-mesh) on 4 vCPUs, summing to 81 s.", "r²SCAN+rVV10 relaxation in a fixed cell, 6 runs (4 k-points, cell with vacuum): from 38 s (56 atoms, 6 steps) to 96 s (84 atoms, 8 steps) on 16 vCPUs, summing to 6.3 min.", "r²SCAN+rVV10 single point, 11 runs (cell with vacuum): from 13 s (56 atoms, 2 k-points) to 85 s (84 atoms, 9 k-points) on 16 vCPUs (AMD EPYC), summing to 7.2 min.", "r²SCAN+rVV10 single point with band energies, 5 runs: from 9 s (28 atoms, 18 k-points, bands at 1 k-point) to 2.8 min (84 atoms, 9 k-points, bands at 17 k-points, cell with vacuum) on 16 vCPUs, summing to 9.1 min.", "r²SCAN+rVV10 single point with band energies (28 atoms, 12 k-points, bands at 1 k-point): 24 s on 4 vCPUs (Intel Xeon).", "HSE06 single point with band energies (28 atoms, 18 k-points, bands at 4 k-points): 26 s on 32 vCPUs (AMD EPYC).", "HSE06 single point, 4 runs (56 atoms, cell with vacuum): from 61 s (2 k-points) to 2.5 min (4 k-points) on 16 vCPUs (AMD EPYC), summing to 6.0 min.", "Together these used 12 vCPU-hours and 11 s of an H100.", "These runs were for 4 cuts of its faces together."]}}